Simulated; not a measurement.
{"formula": "C5H4O4N2", "space_group": "P2_1", "property": "orbital make-up of the electronic states", "method": {"name": "r²SCAN+rVV10, with Löwdin's projections of the states", "program": "our DFT code", "known_error": "In our tests on 61 crystals, our DFT code and VASP agreed within 0.05 eV on a centre and 1 point on a share nine times in ten, but another choice of orbitals often changes a share by 10 to 60% of itself, and typically moves a centre by 0.1 eV, or by 0.3 for an early metal's d and 0.7 for a metal's p."}, "notes": ["Our DFT code projects the states on free atoms' orbitals, made orthogonal by Löwdin's method, and our own script averages over energy, so counts and shares are approximate.", "A shell's centre is the mean energy of the middle 80% of its filled states, over all its element's atoms, and its marks are the means around their 10% and 90% points. Its count includes its share of the bonds, so a formally empty shell has one too.", "Energies are from the valence-band top, and states are counted down to −12 eV. A shell may have gaps between its marks, so its centre is a mean and needn't be a level. Weight in a distant band can pull a mark far out, and the centre too.", "The shares of the highest filled and the lowest empty state are means over any states that are degenerate with them. Those within 0.3 eV can differ, since a flatter band nearby can outweigh that state.", "The rest of the states lies in shells that aren't named, such as most elements' outer s, or in no orbital, as between the atoms.", "The remaining notes are on the crystal's structure and ground state.", "In a crystal of molecules, the gap in r²SCAN+rVV10 was typically 35 to 45% narrower than by G₀W₀ in our tests."], "caution": "Some of these results are doubtful; see the notes after them.", "structure": {"cell": {"a": 6.27, "b": 4.582, "c": 10.293, "beta": 93.55}, "sites": [["C", "2a", 0.0301, 0, 0.2907], ["C", "2a", 0.0535, 0.2789, 0.6326], ["C", "2a", 0.1366, 0.5965, 0.7918], ["C", "2a", 0.1433, 0.8268, 0.8851], ["C", "2a", 0.2649, 0.2576, 0.6737], ["H", "2a", 0.0308, 0.6496, 0.4413], ["H", "2a", -0.0052, 0.9422, 0.8987], ["H", "2a", 0.1919, 0.081, 0.2945], ["H", "2a", 0.4432, 0.2119, 0.0473], ["O", "2a", 0.2957, 0.1317, 0.0282], ["O", "2a", 0.3192, 0.4471, 0.7704], ["O", "2a", 0.3682, 0.883, 0.5515], ["O", "2a", 0.4035, 0.5585, 0.2996], ["N", "2a", 0.3196, 0.9015, 0.9465], ["N", "2a", 0.4211, 0.0557, 0.6397]], "relaxed_in": "r²SCAN+rVV10", "starting_structure": "a measured one from the Crystallography Open Database"}, "values": {"filled_shells": {"C 2p": {"electrons_per_atom": 2.6, "centre_eV": -5.19, "lower_mark_eV": -9.8, "upper_mark_eV": -1.1}, "H 1s": {"electrons_per_atom": 0.6, "centre_eV": -6.72, "lower_mark_eV": -10.2, "upper_mark_eV": -3.9}, "O 2p": {"electrons_per_atom": 4.3, "centre_eV": -4.31, "lower_mark_eV": -9.0, "upper_mark_eV": -1.2}, "N 2p": {"electrons_per_atom": 2.5, "centre_eV": -6.03, "lower_mark_eV": -8.6, "upper_mark_eV": -1.1}}, "shares_within_0.3_eV_of_the_valence_band_top_percent": {"C 2p": 51, "O 2p": 33, "N 2p": 15, "the rest": 1}, "shares_within_0.3_eV_of_the_conduction_band_bottom_percent": {"O 2p": 42, "N 2p": 29, "C 2p": 27, "the rest": 3}, "shares_of_the_highest_filled_state_percent": {"C 2p": 47, "O 2p": 35, "N 2p": 17, "the rest": 1}, "shares_of_the_lowest_empty_state_percent": {"O 2p": 41, "N 2p": 30, "C 2p": 26, "the rest": 3}}, "ground_state": {"method": "r²SCAN+rVV10", "program": "our DFT code", "energy_above_hull_meV_per_atom": 588, "magnetic_order": "none"}, "notes_on_the_results": {"notes": ["What a shell has below the lowest energy that is counted, as in the 2s bands of N, O and F, is left out, so its count can be short. That limit may run through a band here, so the marks and centres of H 1s may depend on it.", "The remaining notes are on the crystal's structure and ground state.", "Its volume ends 8% smaller than in the measured structure from which it began. The calculation leaves out thermal and zero-point expansion."]}, "run_times": {"this_property": ["Our DFT code, r²SCAN+rVV10 single point with density of states (30 atoms, 72 k-points, 648-point k-mesh for the density of states): 2.2 min on 16 vCPUs (Intel Xeon)."]}}